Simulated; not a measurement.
{"subject": "A step of wet etching: the Si–N bond of Si(CH₃)₃–NHSiH₃, attacked in water by H₃O⁺ (hydrolysis), with 3 further water molecules", "context": "The cluster is a free molecule that stands for one site of SiCN, with no lattice to hold it. The etchant is met in acid baths. Clusters and etchants are crossed systematically, so this needn't be a workable etch, and one step's rate isn't a film's etch rate.", "cluster_smiles": "C[Si:1](C)(C)[NH:2][SiH3]", "etchant_smiles": "[OH3+:3]", "numbered_atoms": "1 is the centre, 2 leaves it, and 3 or an atom like it attacks. Protons on N, O, S and halogens are free to move, so the names are of the starting forms.", "total_charge": 1, "method": {"search": "A learned potential (OrbMol-v2), with a correction for the solvent that we fitted to DFT, searched at random for the complexes, intermediates and saddles, with protons passing directly or by way of the other molecules. It kept only paths on which the named etchant breaks the named bond, though a water may bind the centre too, and which leave the cluster's other bonds whole. So an attack by another of the molecules, on another bond or on a capping group may be faster. Most of that search ran on a quicker network that we taught to copy the potential, which then refined the lowest. All structures are closed shells, so no path by way of radicals, or of the solid's own electrons and holes, was searched.", "structures_and_vibrations": "B3LYP-D4 in PySCF, in a C-PCM continuum of water with SMD's radii (but at least 2 Å for metals), then converged the lowest candidates, followed each saddle downhill to both its ends by relaxations in short steps, and gave the vibrations, by differences of its forces. Its basis is def2-SVP on H to F, and def2-TZVP on heavier atoms without the main groups' f functions, with diffuse functions on N, chalcogens and halogens. Every structure, vibration and energy here is from DFT or beyond. ", "energies": "Final energies are single points by PySCF, in the def2-TZVPD basis with density fitting, in SMD's continuum of water at 25 °C, with SMD18's radii for Br and I and at least 2 Å for each metal. Elements past Kr have def2's scalar-relativistic core potentials, and there is no other relativity, no spin–orbit coupling and no counterpoise correction. The second continuum is C-PCM, with 1.2 times the van der Waals radii (1.32 Å for H, and at least 2.4 Å for metals) and no surface tensions. The values in a vacuum are on the same structures. There most ions with two or more negative charges don't bind their last electrons, which only the basis holds in. CCSD(T) is a composite estimate of its basis limit in a vacuum, with ωB97M-V's solvation energy added: Hartree–Fock in quadruple zeta, MP2's correlation extrapolated from triple and quadruple zeta (both by PySCF), and Psi4's DLPNO-CCSD(T) less its local MP2 in triple zeta, with its normal cut-offs, but for a tight one on pairs and looser ones on triples. The bases are jun-cc-pV(n+d)Z for H, B to F and Al to Cl, cc-pwCVnZ for the d block, and aug-cc-pwCVnZ less its highest diffuse shell for the heavier p block, with core potentials from Cu on. The d block's outer cores and the heavier p block's d shells are correlated, and other cores are frozen. On 14 small reactions of ours, the local approximation was 0.014 eV (0.6% of their mean size) from canonical CCSD(T) on average, and at most 0.04 eV (3%), and bound every complex a little too weakly.", "charges_and_bond_orders": "Charges, Wiberg's bond orders (both in intrinsic atomic orbitals) and frontier levels are ωB97M-V's in SMD. Atoms are numbered by their lines in that point's own structure, and angles are in degrees.", "free_energies": "A free energy adds to each method's energy the zero-point and thermal terms of a rigid rotor and harmonic oscillator, with Grimme's free-rotor entropy for soft modes, at 1 mol/L. Each state is the lowest arrangement that was found for it, with no symmetry number or entropy of conformers, so values are for one bond. Changes of conformer and of hydrogen bonds, the moves of protons away from an intermediate's centre or within the reactants' and products' complexes, and a metal's uptake of water are all taken to be fast.", "barriers_and_rates": "The barrier is the largest rise in free energy along the path, from the separate reactants, their complex, or any intermediate that is reached before that rise's top. B3LYP-D4, with estimated thermal terms, judges which minima off the path are so reached. But where such a minimum seemed deep enough to raise the barrier, and its way in lay within about 30 kJ/mol of that top, ωB97M-V at 25 °C settles it for all methods. Every method's barrier is along the path that is lowest by ωB97M-V, which needn't be its own lowest. Rates are Eyring's, with no tunnelling or recrossing. The continuum is that of pure water at 25 °C at every temperature, which is a rough stand-in for a hot or concentrated bath, and its own entropy is counted in the energy. Bringing molecules together costs a gas's entropy here, so a barrier from the separate reactants probably grows too fast with temperature, by roughly 15 kJ/mol in 100 K, and these rates give no reliable activation energy."}, "known_errors": "These calculations missed their check against measurements, in every method. On 31 measured rates of molecules in water, ωB97M-V's barriers are 13 kJ/mol (17%) off on average, which is over a hundredfold in rate. It orders 49 of 53 clearly different pairs of molecules' rates rightly, but its differences are about as far off as the measured ones are large. Against 19 etch rates of Si, Ge and their compounds, each taken as one site's barrier, it's 27 kJ/mol (30%) off, and orders only 16 of 21 clear pairs rightly, so it doesn't predict selectivities. Its 22 activation energies are 30 kJ/mol (51%) too low on average. No molecule tested an oxidation, fluoride's attack on Si, or any bond of Si or Ge but Si–O, and nothing tested HfO₂, ZrO₂, a low-k film or any III–V compound but AlN. For Si–N bonds, ωB97M-V's barriers are 38 kJ/mol (40%) too low on average against six etch rates of silicon nitride, and they wrongly make it faster than silica in dilute HF. Water's own path also runs in such a bath, so a barrier above water's doesn't mean that this etchant slows the step. In our own tests, three new searches in place of the one, with an earlier and less thorough way of following them up, moved 102 barriers by 4 kJ/mol (6%) on average, 13 of them by over 10, and by at most 26. Converging and vibrating the structures again in a triple-zeta basis on every atom moved 21 smaller cases' barriers by 1.2 kJ/mol (1.4%) on average, and by at most 4. The forces leave out the grid's response. Adding it, on a finer grid, moved 34 structures' free energies by 0.3 kJ/mol on average (0.4% of a typical barrier), and by at most 3.", "separate_reactants": {"about": "The zero of every level is the cluster alone at 1 mol/L, and the etchant together with its waters at 1 mol/L, each in the continuum.", "cluster": {"centre": "Si2", "centre's_charge": 1.53, "centre's_neighbours": [{"atoms": "Si2–N5", "group": "NH(Si), which leaves", "length_ang": 1.749, "bond_order": 0.78, "charge": -1.18, "hydrogen_bonds_accepted": 0}, {"atoms": "Si2–C1", "group": "CH₃", "length_ang": 1.871, "bond_order": 0.82, "charge": -0.91, "angle_from_the_leaving_atom": 110}, {"atoms": "Si2–C3", "group": "CH₃", "length_ang": 1.872, "bond_order": 0.82, "charge": -0.91, "angle_from_the_leaving_atom": 110}, {"atoms": "Si2–C4", "group": "CH₃", "length_ang": 1.87, "bond_order": 0.84, "charge": -0.91, "angle_from_the_leaving_atom": 107}], "highest_filled_eV": -9.234, "lowest_empty_eV": 1.017}, "etchant_with_its_waters": {"molecules": "H₃O⁺ + 3 H₂O", "highest_filled_eV": -12.24, "imaginary_modes_counted_as_real_per_cm": ["30i"]}}, "mechanism": "associative: the centre takes a new group, and the bond breaks afterwards", "lowest_path_found": [{"point": "the reactants' complex", "molecules": "Si₂C₃H₁₄N⁺ + 4 H₂O", "free_energy_at_25_C_kJ_per_mol": {"ωB97M-V": 5.8, "PBE0-D3(BJ)": 1.5, "r²SCAN-D4": 8.0, "LC-ωPBE-D3(BJ)": 3.4, "ωB97M-V in C-PCM": 1.3}, "energy_without_thermal_terms_by_ωB97M-V_kJ_per_mol": -55.4, "centre": "Si2", "centre's_charge": 1.51, "centre's_neighbours": [{"atoms": "Si2–N5", "group": "NH₂(Si), which leaves", "length_ang": 1.856, "bond_order": 0.6, "charge": -0.95, "hydrogen_bonds_accepted": 0}, {"atoms": "Si2–C1", "group": "CH₃", "length_ang": 1.854, "bond_order": 0.88, "charge": -0.89, "angle_from_the_leaving_atom": 105}, {"atoms": "Si2–C3", "group": "CH₃", "length_ang": 1.856, "bond_order": 0.88, "charge": -0.9, "angle_from_the_leaving_atom": 106}, {"atoms": "Si2–C4", "group": "CH₃", "length_ang": 1.855, "bond_order": 0.88, "charge": -0.89, "angle_from_the_leaving_atom": 105}], "imaginary_modes_counted_as_real_per_cm": ["14i"]}, {"point": "saddle 1", "what": "Between the two ends of its descents, Si2–O9 forms.", "unstable_mode_per_cm": "59i", "that_mode_mostly_changes": ["Si2–O9"], "free_energy_at_25_C_kJ_per_mol": {"ωB97M-V": 32.5, "PBE0-D3(BJ)": 39.3, "r²SCAN-D4": 40.4, "LC-ωPBE-D3(BJ)": 36.9, "ωB97M-V in C-PCM": 31.3}, "energy_without_thermal_terms_by_ωB97M-V_kJ_per_mol": -37.4, "centre": "Si2", "centre's_charge": 1.47, "centre's_neighbours": [{"atoms": "Si2–N5", "group": "NH₂(Si), which leaves", "length_ang": 1.96, "bond_order": 0.5, "charge": -0.92, "hydrogen_bonds_accepted": 0}, {"atoms": "Si2–C1", "group": "CH₃", "length_ang": 1.861, "bond_order": 0.88, "charge": -0.88, "angle_from_the_leaving_atom": 96}, {"atoms": "Si2–C3", "group": "CH₃", "length_ang": 1.865, "bond_order": 0.88, "charge": -0.89, "angle_from_the_leaving_atom": 96}, {"atoms": "Si2–C4", "group": "CH₃", "length_ang": 1.867, "bond_order": 0.88, "charge": -0.88, "angle_from_the_leaving_atom": 98}, {"atoms": "Si2–O9", "group": "OH₂", "length_ang": 2.529, "bond_order": 0.14, "charge": -0.78, "hydrogen_bonds_accepted": 0, "angle_from_the_leaving_atom": 178}]}, {"point": "intermediate 1", "what": "an adduct", "molecules": "Si₂C₃H₁₆NO⁺ + 3 H₂O", "free_energy_at_25_C_kJ_per_mol": {"ωB97M-V": 28.1, "PBE0-D3(BJ)": 33.7, "r²SCAN-D4": 34.0, "LC-ωPBE-D3(BJ)": 32.2, "ωB97M-V in C-PCM": 25.1}, "energy_without_thermal_terms_by_ωB97M-V_kJ_per_mol": -45.5, "centre": "Si2", "centre's_charge": 1.47, "centre's_neighbours": [{"atoms": "Si2–N5", "group": "NH₂(Si), which leaves", "length_ang": 2.129, "bond_order": 0.36, "charge": -0.94, "hydrogen_bonds_accepted": 0}, {"atoms": "Si2–C1", "group": "CH₃", "length_ang": 1.875, "bond_order": 0.86, "charge": -0.88, "angle_from_the_leaving_atom": 90}, {"atoms": "Si2–C3", "group": "CH₃", "length_ang": 1.875, "bond_order": 0.86, "charge": -0.88, "angle_from_the_leaving_atom": 91}, {"atoms": "Si2–C4", "group": "CH₃", "length_ang": 1.875, "bond_order": 0.86, "charge": -0.88, "angle_from_the_leaving_atom": 89}, {"atoms": "Si2–O9", "group": "OH₂", "length_ang": 2.008, "bond_order": 0.35, "charge": -0.71, "hydrogen_bonds_accepted": 0, "angle_from_the_leaving_atom": 178}]}, {"point": "saddle 2", "what": "Between the two ends of its descents, Si2–N5 breaks.", "unstable_mode_per_cm": "63i", "that_mode_mostly_changes": ["Si2–N5"], "free_energy_at_25_C_kJ_per_mol": {"ωB97M-V": 28.0, "PBE0-D3(BJ)": 32.5, "r²SCAN-D4": 31.1, "LC-ωPBE-D3(BJ)": 33.5, "ωB97M-V in C-PCM": 23.9}, "energy_without_thermal_terms_by_ωB97M-V_kJ_per_mol": -39.8, "note": "By ωB97M-V, with the thermal terms, it lies under a neighbouring minimum, and so is no barrier from that side.", "centre": "Si2", "centre's_charge": 1.51, "centre's_neighbours": [{"atoms": "Si2–N5", "group": "NH₂(Si), which leaves", "length_ang": 2.57, "bond_order": 0.16, "charge": -0.98, "hydrogen_bonds_accepted": 0}, {"atoms": "Si2–C1", "group": "CH₃", "length_ang": 1.868, "bond_order": 0.87, "charge": -0.88, "angle_from_the_leaving_atom": 83}, {"atoms": "Si2–C3", "group": "CH₃", "length_ang": 1.866, "bond_order": 0.87, "charge": -0.88, "angle_from_the_leaving_atom": 85}, {"atoms": "Si2–C4", "group": "CH₃", "length_ang": 1.87, "bond_order": 0.86, "charge": -0.89, "angle_from_the_leaving_atom": 82}, {"atoms": "Si2–O10", "group": "OH₂", "length_ang": 1.84, "bond_order": 0.49, "charge": -0.71, "hydrogen_bonds_accepted": 0, "angle_from_the_leaving_atom": 178}]}, {"point": "the products' complex", "molecules": "SiC₃H₁₀O + SiH₆N⁺ + 3 H₂O", "free_energy_at_25_C_kJ_per_mol": {"ωB97M-V": -29.0, "PBE0-D3(BJ)": -30.3, "r²SCAN-D4": -31.5, "LC-ωPBE-D3(BJ)": -26.5, "ωB97M-V in C-PCM": -34.6}, "energy_without_thermal_terms_by_ωB97M-V_kJ_per_mol": -99.6, "centre": "Si2", "centre's_charge": 1.59, "centre's_neighbours": [{"atoms": "Si2–N5", "group": "NH₃(Si), which leaves", "length_ang": 4.044, "bond_order": 0, "charge": -0.79, "hydrogen_bonds_accepted": 0}, {"atoms": "Si2–C1", "group": "CH₃", "length_ang": 1.865, "bond_order": 0.83, "charge": -0.92}, {"atoms": "Si2–C3", "group": "CH₃", "length_ang": 1.865, "bond_order": 0.83, "charge": -0.92}, {"atoms": "Si2–C4", "group": "CH₃", "length_ang": 1.862, "bond_order": 0.84, "charge": -0.91}, {"atoms": "Si2–O9", "group": "OH", "length_ang": 1.687, "bond_order": 0.7, "charge": -0.86, "hydrogen_bonds_accepted": 2}], "imaginary_modes_counted_as_real_per_cm": ["8i"]}], "barrier": {"at_25_C_kJ_per_mol": {"ωB97M-V": 32.5, "PBE0-D3(BJ)": 39.3, "r²SCAN-D4": 40.4, "LC-ωPBE-D3(BJ)": 36.9, "ωB97M-V in C-PCM": 31.3}, "range_over_the_methods_kJ_per_mol": 9.1, "that_range_as_percent_of_ωB97M-V's_barrier": 28, "by_ωB97M-V_it_runs": "from the separate reactants to saddle 1", "its_parts_by_ωB97M-V_kJ_per_mol": {"energy_in_a_vacuum": -57.3, "the_continuum": 20.0, "zero_point_energy": 16.4, "thermal_enthalpy": -0.8, "minus_T_times_entropy": 54.2}, "the_same_rise_by_the_structures'_B3LYP-D4_kJ_per_mol": 44.0}, "rates": [{"celsius": 25, "barrier_by_ωB97M-V_kJ_per_mol": 32.5, "log10_of_the_rate_per_second_with_1_mol_per_L_of_etchant": {"ωB97M-V": 7.1, "PBE0-D3(BJ)": 5.9, "r²SCAN-D4": 5.7, "LC-ωPBE-D3(BJ)": 6.3, "ωB97M-V in C-PCM": 7.3}, "log10_of_the_dilute_rate_constant_from_the_separate_reactants_by_ωB97M-V_L_per_mol_s": 7.1}, {"celsius": 80, "barrier_by_ωB97M-V_kJ_per_mol": 42.4, "log10_of_the_rate_per_second_with_1_mol_per_L_of_etchant": {"ωB97M-V": 6.6, "PBE0-D3(BJ)": 5.6, "r²SCAN-D4": 5.4, "LC-ωPBE-D3(BJ)": 5.9, "ωB97M-V in C-PCM": 6.8}}, {"celsius": 160, "barrier_by_ωB97M-V_kJ_per_mol": 56.7, "log10_of_the_rate_per_second_with_1_mol_per_L_of_etchant": {"ωB97M-V": 6.1, "PBE0-D3(BJ)": 5.3, "r²SCAN-D4": 5.2, "LC-ωPBE-D3(BJ)": 5.6, "ωB97M-V in C-PCM": 6.3}}], "another_path": {"mechanism": "direct: no adduct of the new group was found to lie on the path", "points": ["the reactants' complex", {"point": "saddle 3", "what": "Between the two ends of its descents, Si2–O7 forms, Si2–N5 breaks and H24 moves from O7 to O8.", "unstable_mode_per_cm": "322i", "that_mode_mostly_changes": ["O8–H24", "O7–H24"], "free_energy_at_25_C_kJ_per_mol": {"ωB97M-V": 35.3, "PBE0-D3(BJ)": 36.5, "r²SCAN-D4": 33.1, "LC-ωPBE-D3(BJ)": 37.6, "ωB97M-V in C-PCM": 37.6}, "energy_without_thermal_terms_by_ωB97M-V_kJ_per_mol": -22.9, "centre": "Si2", "centre's_charge": 1.52, "centre's_neighbours": [{"atoms": "Si2–N5", "group": "NH₂(Si), which leaves", "length_ang": 2.754, "bond_order": 0.11, "charge": -1.0, "hydrogen_bonds_accepted": 0}, {"atoms": "Si2–C1", "group": "CH₃", "length_ang": 1.863, "bond_order": 0.88, "charge": -0.88, "angle_from_the_leaving_atom": 84}, {"atoms": "Si2–C3", "group": "CH₃", "length_ang": 1.865, "bond_order": 0.87, "charge": -0.88, "angle_from_the_leaving_atom": 81}, {"atoms": "Si2–C4", "group": "CH₃", "length_ang": 1.866, "bond_order": 0.86, "charge": -0.89, "angle_from_the_leaving_atom": 80}, {"atoms": "Si2–O7", "group": "OH₂", "length_ang": 1.82, "bond_order": 0.51, "charge": -0.72, "hydrogen_bonds_accepted": 1, "angle_from_the_leaving_atom": 178}], "other_changing_bonds": [{"atoms": "O7–H24", "length_ang": 1.152, "bond_order": 0.47}, {"atoms": "O8–H24", "length_ang": 1.273, "bond_order": 0.36}]}, "the products' complex"], "barrier_at_25_C_kJ_per_mol": {"ωB97M-V": 35.3, "PBE0-D3(BJ)": 36.5, "r²SCAN-D4": 33.1, "LC-ωPBE-D3(BJ)": 37.6, "ωB97M-V in C-PCM": 37.6}}, "net_reaction": {"about": "That bond's reaction with the neutral reagent, between separate molecules in the continuum with no explicit water, each at 1 mol/L but for water, which is pure. Against eight measured equilibria, ωB97M-V's net reactions are 28 kJ/mol (109%) too favourable for the four in which HF replaces a borate's OH, and 6 (47%) off on average for the rest.", "smiles": "C[Si](C)(C)N[SiH3] + O >> C[Si](C)(C)O + N[SiH3]", "free_energy_at_25_C_kJ_per_mol": {"ωB97M-V": -39.5, "PBE0-D3(BJ)": -35.5, "r²SCAN-D4": -41.7, "LC-ωPBE-D3(BJ)": -34.5, "CCSD(T)": -37.3, "ωB97M-V in C-PCM": -43.5}, "energy_without_thermal_terms_by_ωB97M-V_kJ_per_mol": -25.6}, "starts_in_the_search": 12786, "series": ["Si–NHSiH₃, with NH₂ or CH₃ on the centre, in which what changes is the number of CH₃ groups on the centre", "Si(CH₃)₃–NHSiH₃ with each etchant"], "structures_ang": {"the separate cluster": ["C 1.220 1.126 -1.463", "Si 0.318 -0.114 -0.391", "C 1.239 -1.742 -0.429", "C -1.441 -0.344 -0.982", "N 0.229 0.483 1.251", "Si -1.137 0.736 2.265", "H 2.236 1.312 -1.075", "H 1.318 0.758 -2.498", "H 0.686 2.090 -1.490", "H 1.328 -2.123 -1.461", "H 2.259 -1.625 -0.025", "H 0.721 -2.505 0.175", "H -1.993 -1.062 -0.353", "H -1.440 -0.737 -2.013", "H -1.998 0.608 -0.987", "H 1.128 0.674 1.697", "H -2.109 1.698 1.678", "H -1.903 -0.513 2.536", "H -0.661 1.278 3.564"], "the reactants' complex": ["C -0.178 -1.515 1.321", "Si 1.257 -0.850 0.353", "C 2.683 -0.332 1.422", "C 1.746 -1.942 -1.066", "N 0.620 0.710 -0.424", "Si 1.748 1.876 -1.234", "O -3.381 -0.706 -0.508", "O -0.737 2.185 1.507", "O -3.069 0.812 1.747", "O -1.341 -0.153 -2.315", "H 0.104 -2.471 1.791", "H -1.047 -1.696 0.670", "H -0.479 -0.816 2.118", "H 2.372 0.429 2.156", "H 3.519 0.073 0.830", "H 3.058 -1.208 1.977", "H 0.885 -2.138 -1.726", "H 2.106 -2.909 -0.679", "H 2.552 -1.493 -1.667", "H -0.116 0.430 -1.115", "H 2.498 2.552 -0.159", "H 2.636 1.096 -2.117", "H 0.906 2.819 -1.996", "H 0.096 1.251 0.321", "H -4.227 -0.557 -0.956", "H -2.694 -0.512 -1.187", "H -1.597 1.707 1.637", "H -0.284 2.131 2.363", "H -3.209 0.285 0.920", "H -3.844 1.390 1.813", "H -1.568 0.489 -3.007", "H -1.016 -0.934 -2.791"], "saddle 1": ["C 0.515 -2.406 0.845", "Si -0.292 -1.074 -0.174", "C 0.082 -1.013 -2.000", "C -0.856 0.466 0.718", "N -2.037 -1.949 -0.335", "Si -3.301 -1.225 -1.427", "O 2.272 1.379 2.453", "O 1.532 2.467 -1.439", "O 1.946 0.096 -0.045", "O 1.282 3.593 1.056", "H 0.551 -3.350 0.277", "H 1.538 -2.137 1.138", "H -0.075 -2.584 1.759", "H -0.469 -0.191 -2.487", "H 1.152 -0.860 -2.192", "H -0.219 -1.957 -2.483", "H -0.830 1.340 0.050", "H -0.194 0.675 1.570", "H -1.882 0.361 1.106", "H -2.420 -2.034 0.618", "H -2.965 -1.665 -2.793", "H -4.613 -1.741 -0.987", "H -3.210 0.239 -1.277", "H 3.159 1.454 2.838", "H 1.708 1.068 3.179", "H 1.653 2.873 1.615", "H 1.847 0.898 -0.609", "H 0.649 2.418 -1.836", "H -1.871 -2.923 -0.627", "H 2.094 0.459 0.854", "H 1.403 2.960 -0.590", "H 1.849 4.362 1.223"], "intermediate 1": ["C 0.667 -0.113 2.082", "Si -0.199 -0.510 0.467", "C 0.181 -2.057 -0.522", "C -1.499 0.673 -0.185", "N -1.728 -1.521 1.549", "Si -1.298 -2.825 2.702", "O 0.595 3.418 -2.520", "O 1.550 2.979 0.000", "O 1.301 0.388 -0.521", "O 0.850 0.701 -3.183", "H 1.199 -1.001 2.462", "H -0.055 0.199 2.853", "H 1.410 0.689 1.971", "H 1.102 -2.531 -0.146", "H 0.356 -1.794 -1.577", "H -0.623 -2.806 -0.492", "H -2.300 0.114 -0.696", "H -1.088 1.405 -0.893", "H -1.964 1.225 0.649", "H -2.260 -0.792 2.038", "H -0.165 -3.583 2.137", "H -2.466 -3.715 2.894", "H -0.925 -2.175 3.973", "H 2.463 3.292 0.097", "H 1.095 3.979 -3.131", "H 0.691 2.504 -2.869", "H 1.456 1.343 -0.255", "H 1.265 3.272 -0.903", "H 1.173 0.418 -1.504", "H -2.369 -1.876 0.830", "H 1.548 0.425 -3.798", "H 0.040 0.275 -3.510"], "saddle 2": ["C -1.458 1.552 -0.182", "Si -0.048 0.457 0.368", "C 0.254 0.112 2.177", "C 1.403 0.254 -0.794", "N 1.110 2.705 0.832", "Si 0.353 3.865 1.904", "O -0.030 -3.880 -2.366", "O -1.729 -1.687 -2.336", "O 0.387 -3.336 0.323", "O -0.930 -1.128 0.060", "H -1.996 1.957 0.691", "H -1.101 2.400 -0.783", "H -2.184 0.984 -0.785", "H 1.099 0.681 2.588", "H -0.645 0.353 2.767", "H 0.466 -0.960 2.316", "H 1.390 -0.737 -1.273", "H 2.357 0.359 -0.254", "H 1.379 1.018 -1.587", "H 1.257 3.060 -0.116", "H -0.831 4.415 1.207", "H -0.057 3.162 3.140", "H 1.251 4.990 2.280", "H 2.016 2.363 1.164", "H -0.422 -4.732 -2.618", "H 0.771 -3.804 -2.911", "H -1.459 -1.029 -2.996", "H -1.141 -2.465 -2.486", "H -0.021 -4.010 0.888", "H 0.282 -3.665 -0.602", "H -1.299 -1.266 -0.880", "H -0.423 -1.988 0.265"], "the products' complex": ["C -2.093 0.109 -2.555", "Si -0.446 -0.409 -1.852", "C -0.063 -2.183 -2.279", "C 0.924 0.745 -2.359", "N 1.583 -0.168 1.638", "Si 2.722 1.244 1.429", "O -1.219 2.001 1.270", "O -0.679 0.254 3.309", "O -0.502 -0.257 -0.173", "O -1.921 -1.622 1.661", "H -2.903 -0.541 -2.183", "H -2.332 1.149 -2.277", "H -2.085 0.044 -3.657", "H -0.846 -2.859 -1.896", "H 0.902 -2.496 -1.845", "H -0.006 -2.317 -3.372", "H 1.883 0.436 -1.910", "H 1.048 0.752 -3.454", "H 0.709 1.776 -2.033", "H 0.958 -0.065 2.469", "H 1.855 2.413 1.199", "H 3.563 0.916 0.264", "H 3.494 1.339 2.682", "H -0.546 2.692 1.176", "H -0.945 1.292 0.643", "H 0.904 -0.258 0.834", "H -0.858 0.526 4.221", "H -0.933 1.016 2.731", "H 2.068 -1.070 1.732", "H -1.083 -0.853 0.371", "H -1.613 -2.526 1.828", "H -1.539 -1.080 2.390"], "saddle 3": ["C -1.157 -1.836 -0.632", "Si -0.477 -0.102 -0.662", "C 1.107 0.294 0.238", "C -0.903 0.931 -2.157", "N 1.303 -1.142 -2.489", "Si 2.460 -2.314 -1.924", "O -1.596 0.586 0.598", "O -1.312 2.832 1.463", "O -0.188 2.246 3.764", "O -0.883 -0.363 3.279", "H -0.851 -2.350 0.294", "H -0.835 -2.442 -1.488", "H -2.259 -1.793 -0.641", "H 1.470 -0.588 0.790", "H 0.942 1.101 0.969", "H 1.897 0.615 -0.453", "H -1.815 1.521 -1.974", "H -1.079 0.298 -3.040", "H -0.086 1.630 -2.397", "H 0.619 -1.487 -3.165", "H 3.443 -1.604 -1.073", "H 1.741 -3.338 -1.128", "H 3.201 -3.016 -3.009", "H -1.461 1.666 0.975", "H 1.707 -0.283 -2.867", "H -2.547 0.425 0.470", "H -0.828 2.709 2.341", "H -0.727 3.357 0.892", "H 0.774 2.364 3.788", "H -0.332 1.269 3.688", "H -0.150 -0.992 3.188", "H -1.177 -0.192 2.363"]}, "run_times": ["search by a learned potential (OrbMol-v2) plus a model of solvation (32 atoms): 930 s on 32 vCPUs (AMD EPYC).", "convergence of saddles, with the descents to their ends, by B3LYP-D4 in C-PCM water, in PySCF, 3 runs (32 atoms): 682 to 806 s each on 8 vCPUs (AMD EPYC).", "relaxation of the lowest candidates by B3LYP-D4 in C-PCM water, in PySCF, 3 runs (32 atoms): 359 to 516 s each on 8 vCPUs (AMD EPYC, Intel Xeon).", "vibrations by B3LYP-D4 in C-PCM water, in PySCF, 6 runs (32 atoms): 511 to 694 s each on 32 vCPUs (AMD EPYC, Intel Xeon).", "search by a learned potential (OrbMol-v2) plus a model of solvation, 3 runs (13 to 19 atoms): 20 to 310 s each on 16 vCPUs (AMD EPYC, Intel Xeon).", "relaxation of the lowest candidates by B3LYP-D4 in C-PCM water, in PySCF, 5 runs (3 to 19 atoms): 17 to 205 s each on 4 vCPUs (AMD EPYC).", "vibrations by B3LYP-D4 in C-PCM water, in PySCF (19 atoms): 231 s on 16 vCPUs (AMD EPYC).", "vibrations by B3LYP-D4 in C-PCM water, in PySCF, 4 runs (3 to 15 atoms): 7 to 264 s each on 4 vCPUs (AMD EPYC, Intel Xeon).", "search by a learned potential (OrbMol-v2) plus a model of solvation, 2 runs (3 to 7 atoms): 10 to 22 s each on 4 vCPUs (AMD EPYC).", "def2-TZVPD single points in PySCF, in four functionals in SMD water, and in ωB97M-V also in C-PCM and a vacuum, 11 runs (3 to 32 atoms): 18 to 1,031 s each on 4 vCPUs (AMD EPYC, Intel Xeon)."]}